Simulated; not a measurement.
{"formula": "Rb2HfCl6", "space_group": "Fm-3m", "property": "relaxed structure and formation energy", "method": {"name": "r²SCAN+rVV10", "program": "dft"}, "notes": ["A learned potential took the relaxation's first steps, and DFT finished it. No distortion of lower symmetry was looked for, except any that an order of spins or orbitals brings, so the crystal may be unstable against one.", "The values with spin–orbit coupling rest on a further run, with no atom moved. All the others leave it out.", "The hull is built from a list of measured and predicted phases of these elements, in the same method. Most of those were relaxed by a learned potential and then loosely by DFT, which in a few left the potential's cell as it was.", "In our tests the cohesive energies of 22 transition metals missed by 0.4 eV per atom on average, and a compound carries its elements' errors in proportion.", "The formation energy is relative to bcc Rb, hcp Hf and Cl₂ molecules.", "Our list of phases has no other structure of this formula, so none was compared.", "The gap of a halide in r²SCAN+rVV10 is typically 25 to 35% too narrow, by our tests.", "With spin–orbit coupling a gap in r²SCAN+rVV10 is usually too narrow, so it needn't be nearer the real one than the gap without."], "values": {"formation_energy_eV_per_atom": -2.362, "energy_above_hull_meV_per_atom": 0, "cohesive_energy_eV_per_atom": 4.16, "band_gap_eV": 4.48, "gap_is_direct": true, "least_direct_gap_eV": 4.48, "density_g_per_cm3": 3.71, "volume_Å3_per_atom": 27.98, "magnetic_order": "none", "formation_energy_with_spin_orbit_eV_per_atom": -2.361, "band_gap_with_spin_orbit_eV": 4.38, "least_direct_gap_with_spin_orbit_eV": 4.38, "dimensions_of_bonding": 3, "is_polar": false, "nearest_neighbours_Å": {"Hf–Cl": 2.45, "Rb–Cl": 3.54}, "neighbours": {"Rb": "12 Cl at 3.54 Å [RbCl₁₂ cuboctahedron]", "Hf": "6 Cl at 2.45 Å [HfCl₆ octahedron]", "Cl": "1 Hf at 2.45 Å and 4 Rb at 3.54 Å"}, "lowest_mixture_of_other_formulas": [{"formula": "RbHf2Cl9", "space_group": "P2/c", "share_of_atoms": 0.667, "formation_energy_eV_per_atom": -2.24, "structure_is_by_analogy": true}, {"formula": "RbCl", "space_group": "Pm-3m", "share_of_atoms": 0.333, "formation_energy_eV_per_atom": -2.282, "structure_is_from": "the Materials Project"}], "energy_above_that_mixture_meV_per_atom": -108}, "structure": {"cell": {"a": 10.025}, "sites": [["Rb", "8c", 0.25, 0.25, 0.25], ["Hf", "4a", 0, 0, 0], ["Cl", "24e", 0.2442, 0, 0]], "relaxed_in": "r²SCAN+rVV10", "before_relaxation": {"source": "a calculated one from the Alexandria database", "space_group": "Fm-3m", "cell": {"a": 10.416}, "sites": [["Rb", "8c", 0.25, 0.25, 0.25], ["Hf", "4a", 0, 0, 0], ["Cl", "24e", 0.2363, 0, 0]]}}, "notes_on_the_results": {"notes": ["The RbCl in the mixture lies 5 meV per atom below its usual form, which is in space group Fm-3m (COD 9009736).", "The relaxed crystal is itself among the listed phases, one built by analogy with a form of Rb₂ZrCl₆.", "No moments survive from a start with parallel spins.", "The band gap is direct, at Γ."], "on_the_method": {"known_error": "On compounds with a large volume per atom in our tests, it missed measured formation enthalpies by 0.06 eV per atom and volumes by 1.7% on average. Its competing phases and elements may have used any of our builds. Put on one zero, their energies agreed within 0.13 meV per atom in nine of ten, but about one magnetic run in fifty ended in another state."}}, "run_times": {"relaxation_and_ground_state": ["r²SCAN+rVV10 single point, 3 runs (9 atoms): from 7 s (6×6×6 k-mesh) to 10 s (4×4×4 k-mesh, spin-polarised) on 4 vCPUs, summing to 24 s.", "r²SCAN+rVV10 relaxation (9 atoms, 4×4×4 k-mesh, 5 steps): 14 s on 4 vCPUs (AMD EPYC).", "r²SCAN+rVV10 single point with band energies, 2 runs (9 atoms, 4×4×4 k-mesh): 10 s (bands at 2 k-points) and 13 s (bands at 20 k-points) on 4 vCPUs (AMD EPYC).", "r²SCAN+rVV10+SOC single point with band energies (9 atoms, 3×3×3 k-mesh, bands at 5 k-points): 12 s on 4 vCPUs (AMD EPYC).", "r²SCAN+rVV10+SOC single point with band energies (9 atoms, 3×3×3 k-mesh, with a search for the band edges over many further k-points): 7 s on 16 vCPUs (AMD EPYC).", "Together these used 6.7 vCPU-minutes."]}}